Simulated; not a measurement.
{"formula": "MnMoN2", "space_group": "P6_3/mmc", "property": "magnetocrystalline anisotropy and orbital moments", "method": {"name": "r²SCAN with spin–orbit coupling, in the projected form, by second variation, without the spins' canting", "program": "dft", "known_error": "On insulators with first-row d³ or high-spin d⁵ ions in our tests, it missed the measured anisotropy by up to 0.35 meV per magnetic atom. On eight of those in the DFT code, second variation missed by up to 0.13 meV, which was half of that crystal's measured value, and gave the wrong sign for one with a tiny anisotropy. r²SCAN has no unique form for spins that can tilt. On 60 random magnets with small cells, in the DFT code but with older PAW data and coarser k-meshes, the spin–orbit part in its multicollinear form, which we trust less, differed from the projected form's by a median of 21%, and had the other sign for 6."}, "notes": ["These values belong to the calculated collinear order, which may well not be the real one, and another order would have others.", "The anisotropy is for 0 K, and includes the dipolar energy.", "The remaining notes are on the crystal's structure and ground state.", "r²SCAN can choose the wrong magnetic order, or give one to a crystal that really has none."], "caution": "The crystal's structure or ground state is in some doubt; see the notes after the results.", "values": {"anisotropy_constant_MJ_per_m3": 0.19, "anisotropy_energy_meV_per_magnetic_atom": 0.047, "easy_axis": "[120]", "hard_axis": "a", "direction_is_clear_of_the_known_error": false}, "structure": {"cell": {"a": 2.926, "c": 10.763}, "sites": [["Mn", "2a", 0, 0, 0], ["Mo", "2c", "1/3", "2/3", 0.25], ["N", "4f", "1/3", "2/3", 0.6303]], "relaxed_in": "r²SCAN", "starting_structure": "a calculated one from the Materials Cloud three-dimensional crystals database, as copied in the data set Massive Atomic Diversity"}, "ground_state": {"method": "r²SCAN", "program": "dft", "energy_above_hull_meV_per_atom": 0, "magnetic_order": "antiferromagnetic"}, "notes_on_the_results": {"notes": ["In the calculated order, spins are opposed in 2/3 of the Mn–Mn pairs at 2.93 Å. The real crystal's pattern can be another.", "Spin–orbit coupling is added to the collinear state by second variation. In r²SCAN the spin moments within atomic spheres are Mn ±3.93, Mo ±0.05 μB. Without spin–orbit coupling, and on a rough k-mesh, the gap is about 0.8 eV.", "The easiest direction comes out as [120]. Spins along c cost 0.047 meV per magnetic atom more, and along a, the hardest, 0.104. The barrier between the first two is K = 0.190 MJ/m³. K is less than semilocal functionals usually miss by in an insulator, so which direction is easier isn't settled. The order has less symmetry than the crystal, and this is for the domain whose spins are reversed by the shortest step along [110] and kept by that along a.", "In meV per magnetic atom, the energy along c less that along [120] is made of +0.063 from spin–orbit coupling in second variation and −0.016 from the dipolar fields between the atoms (without a sample's shape). Half the change in each element's spin–orbit energy is Mn +0.020, Mo +0.039, N +0.004. That splits what two elements cause together equally between them, and would add up to the first part if second order were exact.", "Orbital moments projected on orthogonalised (Löwdin) atomic orbitals are all under 0.002 μB.", "The dipolar part is summed over the spin density of the run without spin–orbit coupling. It leaves out each atom's field on itself, taking an atom to be all the points that lie nearest to it. With touching spheres as the atoms, it would be −0.010 meV per magnetic atom, in place of −0.016.", "In its projected form, r²SCAN sees the spin density only along the direction that is being tested, so a tilt of the spins away from that direction has no exchange field. Symmetry lets the spins cant when they lie along some of these directions. The projected form leaves out the energy of that canting, which can exceed the whole anisotropy, and reverse its sign. Second variation in the multicollinear form, which includes canting but can also give an ion a false anisotropy, above all one of spin ½, would make the whole energy along c less that along [120] +0.047 meV per magnetic atom, in place of +0.047.", "The finest k-mesh has 512 points, with a smearing of 0.05 eV. The directions are compared by their free energies at that smearing. The PAW data and the cutoff, of 561 eV, are the defaults of the DFT code.", "The remaining notes are on the crystal's structure and ground state.", "A non-collinear magnetic order, of which none was calculated, is likely to be lower.", "In its magnetic order, a distortion shifts atoms by up to 0.06 Å, which is averaged out in the structure that is given.", "Without a U, the gap in r²SCAN of a compound with moments on an open d shell can be several times too narrow."]}, "run_times": {"this_property": ["r²SCAN single point (32 atoms, 64 k-points, spin-polarised): 32 s on 8 vCPUs (Intel Xeon).", "NumPy and SciPy, dipolar sum over the spin density: 17 s on 8 vCPUs (Intel Xeon).", "r²SCAN single point with force-theorem magnetic anisotropy, continued from the converged state, 3 runs (32 atoms, 64 k-points, spin-polarised): from 2.6 min to 8.3 min (512-point k-mesh for the non-self-consistent bands) on 8 vCPUs (Intel Xeon), summing to 18 min.", "Together these used 2.5 vCPU-hours."]}}